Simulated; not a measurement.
{"material": "amorphous Ti₆₇La₃₃ oxide", "family": "optical oxide films and glasses", "design": {"base": "Ti", "second": "La", "second_percent": 33, "third": null, "third_percent": 0, "fourth": null, "fourth_percent": 0}, "nominal_atomic_percent": {"La": 11.64, "O": 64.73, "Ti": 23.63}, "method": "One cell of this glass, which learned potentials quenched from the melt and DFT then relaxed. One cell's values scatter about the glass's. Springs kept the hot anions from pairing. So fast a quench leaves more disorder than a real glass has, and the composition may really crystallise or unmix. VASP then calculated the cells in r²SCAN+rVV10 at one k-point, without spin. A cell counts as relaxed if no force is over 0.15 eV/Å. A learned potential proposes how the ions follow a strain or a field, and directions in which it slides are pinned. That can leave one cell's modulus a fifth too high. The moduli are Voigt's averages, an upper bound. Neighbours are counted within 1.32 times the cation's usual distance to its three nearest anions, and their means are over the cations. The mean bond length averages each kind of bond's median. The formation energy is from the elements' crystals and molecules, whose runs had their own cutoff and k-meshes, with no correction. The electrons' responses are plain r²SCAN's. The spectrum is of independent electrons on a finer mesh, with the empty bands raised by HSE06's shift. Tauc's line is fitted where α is 30,000 to 200,000 per cm, and no gap is given where it ends well below the cells' lowest transitions. The index is at 633 nm, from ε∞ in a finite field, with that spectrum's dispersion.", "check_against_measurements": {"summary": "Against measurements on dense films and bulk glasses of oxides and oxynitrides, this method's mean error, and its root-mean-square error in a change, were: density 1% low and 5% (45 cases); Young's modulus 18% low and 21% (29 cases); index 1% high and 3% (34 cases); dielectric constant κ 3% low and 37% (76 cases); Tauc gap 13% low and 23% (31 cases, and 1 with no value). Over amorphous materials of all sorts, they were 1% high and 2% for 50 bond lengths, and 1% high and 13% for 53 coordination numbers. No formation energy or thermal conductivity was compared.", "properties": {"density": {"bar": "met", "least_change_taken_as_resolved": "12%"}, "Young's modulus": {"bar": "missed, with an error in a change of 21% (23% among films), against a bar of 11% and 64% for predicting no change", "least_change_taken_as_resolved": "26%"}, "refractive index": {"bar": "missed, with an error in a change of 4.1% among films, against a bar of 3.5% and 19% for predicting no change", "least_change_taken_as_resolved": "7%"}, "dielectric constant κ": {"bar": "missed, with an error in a change of 37% (45% among films), against a bar of 15% and 90% for predicting no change", "least_change_taken_as_resolved": "57%"}, "Tauc gap": {"bar": "missed, with an error in a change of 23%, against a bar of 9% and 39% for predicting no change", "least_change_taken_as_resolved": "26%"}, "mean bond length": {"bar": "missed, with an error in a change of 2.7% among films, against a bar of 2% and 22% for predicting no change", "least_change_taken_as_resolved": "4%"}, "mean coordination number": {"bar": "missed, with an error in a change of 13% (15% among films), against a bar of 10% and 69% for predicting no change", "least_change_taken_as_resolved": "17%"}}}, "known_limit": "In the comparison with measurements, five of nine films with much La or Zr had a calculated κ of 1.6 to 1.8 times the measured one, though two of LaLuO₃ had a third too little. So a rise in κ that comes from adding either may not be real.", "atoms_in_the_cell": {"La": 12, "O": 66, "Ti": 24}, "density_g_per_cm3": 5.063, "youngs_modulus_gpa": 108.583, "mean_coordination": 6.639, "mean_bond_length_angstrom": 2.212, "formation_energy_ev_per_atom": -3.528, "static_dielectric_constant": 29.54, "refractive_index": 2.286, "tauc_gap_ev": 4.258, "bulk_modulus_gpa": 102.096, "shear_modulus_gpa": 41.044, "electronic_dielectric_constant": 4.974, "hse06_gap_between_levels_at_gamma_ev": 4.111, "failures": [], "structure_from_the_learned_potential": {"cubic_cell_side_angstrom": 10.844, "positions_angstrom": {"La": [[1.757, 6.272, 1.143], [3.149, 2.54, 0.144], [5.759, 5.703, 5.981], [1.443, 10.475, 2.921], [5.411, 10.43, 8.023], [2.355, 5.675, 4.893], [7.221, 2.808, 9.971], [1.185, 10.503, 6.878], [7.612, 10.593, 4.625], [7.385, 7.068, 9.958], [1.274, 3.475, 7.804], [3.786, 2.15, 4.554]], "O": [[4.211, 6.428, 7.777], [2.363, 8.791, 0.968], [1.053, 8.523, 8.528], [3.03, 9.545, 9.458], [6.734, 6.028, 1.621], [10.396, 8.859, 6.445], [7.418, 0.595, 8.979], [5.471, 8.342, 9.451], [3.34, 9.143, 7.0], [1.577, 1.562, 9.473], [8.189, 4.477, 5.797], [10.826, 8.526, 2.709], [0.298, 1.754, 6.55], [5.626, 0.866, 3.519], [8.677, 5.837, 3.406], [9.016, 1.4, 0.256], [0.277, 6.345, 4.116], [7.725, 3.521, 1.59], [7.08, 7.059, 7.289], [5.464, 9.755, 5.606], [8.511, 1.731, 5.692], [8.448, 9.574, 10.656], [4.893, 10.117, 0.444], [10.393, 0.082, 4.55], [8.738, 7.272, 1.307], [3.502, 3.928, 8.751], [0.184, 7.77, 0.009], [0.269, 10.385, 0.498], [3.379, 0.936, 2.059], [5.774, 5.189, 10.073], [4.02, 7.432, 4.846], [3.567, 4.893, 0.426], [10.077, 2.946, 9.395], [6.35, 8.822, 2.62], [4.483, 7.281, 1.247], [10.452, 5.666, 8.668], [8.584, 8.356, 4.62], [8.66, 9.722, 2.34], [9.115, 8.121, 8.5], [6.425, 6.913, 4.116], [9.737, 6.631, 6.2], [3.926, 9.315, 3.136], [5.121, 3.301, 1.774], [5.672, 1.613, 6.372], [8.476, 5.036, 10.492], [1.668, 6.632, 7.082], [1.899, 4.366, 2.749], [1.538, 8.701, 4.795], [3.878, 4.101, 5.933], [4.977, 1.825, 9.186], [10.308, 0.085, 8.839], [2.829, 0.07, 4.942], [2.948, 6.99, 9.871], [8.151, 1.285, 2.872], [10.399, 4.784, 1.342], [3.097, 1.82, 7.038], [0.78, 2.162, 1.066], [6.369, 3.715, 7.553], [6.324, 3.264, 4.332], [6.409, 1.096, 1.069], [7.798, 9.804, 7.065], [0.403, 4.344, 5.797], [9.9, 3.442, 3.759], [1.297, 4.497, 10.273], [1.149, 2.006, 3.778], [4.307, 5.649, 3.093]], "Ti": [[8.04, 0.257, 1.193], [6.682, 2.397, 2.679], [0.494, 3.302, 2.533], [10.709, 8.063, 4.653], [7.16, 2.89, 5.98], [5.085, 5.128, 1.52], [4.121, 5.485, 9.442], [8.7, 10.17, 8.836], [9.829, 8.739, 1.169], [10.843, 1.346, 10.325], [10.782, 7.187, 7.741], [9.752, 5.04, 4.98], [1.348, 9.197, 10.378], [8.501, 5.147, 1.694], [4.933, 7.576, 3.12], [4.162, 8.584, 10.732], [8.392, 8.07, 6.671], [10.334, 4.58, 10.177], [2.856, 7.722, 8.085], [10.383, 1.829, 4.937], [7.771, 7.62, 3.046], [4.82, 10.7, 2.157], [4.576, 2.711, 7.606], [3.808, 9.325, 5.161]]}}, "structure_relaxed_by_dft": {"cubic_cell_side_angstrom": 10.829, "positions_angstrom": {"La": [[1.741, 6.255, 1.18], [3.126, 2.571, 0.157], [5.755, 5.69, 5.956], [1.451, 10.461, 2.897], [5.351, 10.451, 8.024], [2.351, 5.695, 4.869], [7.183, 2.805, 9.96], [1.175, 10.511, 6.887], [7.558, 10.569, 4.625], [7.425, 7.029, 9.885], [1.263, 3.511, 7.772], [3.74, 2.137, 4.558]], "O": [[4.236, 6.437, 7.774], [2.368, 8.767, 0.978], [1.053, 8.5, 8.51], [3.044, 9.504, 9.433], [6.742, 6.047, 1.634], [10.416, 8.805, 6.413], [7.375, 0.596, 8.974], [5.511, 8.335, 9.458], [3.31, 9.139, 6.994], [1.585, 1.536, 9.451], [8.201, 4.452, 5.821], [10.811, 8.537, 2.692], [0.29, 1.774, 6.534], [5.607, 0.892, 3.521], [8.662, 5.825, 3.425], [8.994, 1.389, 0.252], [0.286, 6.334, 4.058], [7.711, 3.524, 1.614], [7.104, 7.026, 7.257], [5.416, 9.785, 5.615], [8.483, 1.706, 5.671], [8.432, 9.534, 10.632], [4.856, 10.143, 0.426], [10.398, 0.044, 4.576], [8.758, 7.242, 1.312], [3.478, 3.942, 8.743], [0.186, 7.738, 0.004], [0.265, 10.345, 0.482], [3.372, 0.961, 2.063], [5.781, 5.169, 10.069], [4.044, 7.426, 4.858], [3.58, 4.919, 0.434], [10.092, 2.932, 9.385], [6.339, 8.85, 2.636], [4.5, 7.29, 1.255], [10.418, 5.634, 8.644], [8.56, 8.346, 4.615], [8.637, 9.689, 2.333], [9.12, 8.114, 8.47], [6.414, 6.913, 4.09], [9.735, 6.597, 6.175], [3.923, 9.327, 3.142], [5.112, 3.309, 1.775], [5.666, 1.625, 6.372], [8.479, 5.007, 10.495], [1.677, 6.582, 7.097], [1.926, 4.312, 2.741], [1.592, 8.62, 4.75], [3.83, 4.091, 5.937], [4.952, 1.864, 9.193], [10.268, 0.082, 8.818], [2.777, 0.063, 4.949], [2.962, 6.993, 9.867], [8.129, 1.283, 2.863], [10.399, 4.773, 1.355], [3.1, 1.785, 7.038], [0.769, 2.125, 1.064], [6.326, 3.731, 7.541], [6.322, 3.287, 4.342], [6.386, 1.104, 1.083], [7.789, 9.785, 7.049], [0.428, 4.354, 5.756], [9.879, 3.418, 3.746], [1.311, 4.499, 10.284], [1.136, 1.978, 3.77], [4.282, 5.663, 3.093]], "Ti": [[8.015, 0.267, 1.209], [6.648, 2.415, 2.685], [0.496, 3.274, 2.533], [10.725, 8.054, 4.604], [7.146, 2.879, 5.981], [5.09, 5.144, 1.529], [4.133, 5.487, 9.43], [8.657, 10.15, 8.82], [9.807, 8.743, 1.141], [0.003, 1.339, 10.295], [10.779, 7.164, 7.715], [9.733, 5.031, 4.963], [1.355, 9.153, 10.368], [8.509, 5.139, 1.706], [4.924, 7.585, 3.126], [4.186, 8.576, 10.716], [8.403, 8.061, 6.642], [10.328, 4.569, 10.167], [2.856, 7.708, 8.08], [10.354, 1.8, 4.925], [7.758, 7.629, 3.012], [4.813, 10.707, 2.147], [4.551, 2.733, 7.6], [3.771, 9.313, 5.161]]}}, "run_times": ["melt and quench on the learned potential PET-MAD-S 1.6 (with VASP's single points, to correct its pressure), 6 runs (102 atoms): 7,509 to 12,259 s each on 4 vCPUs (AMD EPYC).", "r²SCAN+rVV10 relaxation in VASP, 6 runs (102 atoms): 505 to 2,739 s each on 16 vCPUs (AMD EPYC).", "r²SCAN response to a field in VASP, 4 runs (102 atoms): 2,411 to 4,303 s each on 16 vCPUs (AMD EPYC).", "r²SCAN+rVV10 force constants in VASP, 4 runs (102 atoms): 1,330 to 2,180 s each on 16 vCPUs (AMD EPYC).", "r²SCAN+rVV10 elastic constants in VASP, 6 runs (102 atoms): 1,744 to 3,005 s each on 16 vCPUs (AMD EPYC, Intel Xeon).", "HSE06 levels in VASP, 4 runs (102 atoms): 361 to 640 s each on 16 vCPUs (AMD EPYC).", "r²SCAN optical spectrum in VASP, 4 runs (102 atoms): 804 to 2,022 s each on 16 vCPUs (AMD EPYC, Intel Xeon)."]}